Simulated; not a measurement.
{"formula": "KCoRhSe3", "space_group": "P2_1/m", "property": "effective masses", "method": {"name": "r²SCAN without spin–orbit coupling or phonons, as the bare bands' conductivity masses, averaged over each edge's carriers at 300 K", "program": "The DFT code and BoltzTraP2 26.3.1"}, "notes": ["A carrier's mass is the harmonic mean over directions.", "The distance to the next band is the least at one k-point, among the states within 0.1 eV of the edge.", "The masses are averaged over magnetic domains.", "The moments are held in their order, which a real crystal may have lost at 300 K. Another order, even of nearly the same energy, can halve or double a heavy mass.", "The remaining notes are on the crystal's structure and ground state.", "r²SCAN's large moments can open a gap in a chalcogenide or pnictide of Fe, Co or Ni that is really a metal, as FeSe is, though a real gap may also be over twice as wide.", "r²SCAN can choose the wrong magnetic order, or give one to a crystal that really has none.", "r²SCAN puts the magnetic metals Cr, Fe and Co too low in energy beside many of their compounds, so this crystal's energy above the hull may be too high."], "caution": "Some of these results are doubtful; see the notes after them.", "values": {"electron_mass_mₑ": 3.5, "electron_masses_by_direction_mₑ": {"at 3° from [101]": 1.4, "along b": 8.8, "at 4° from [10−1]": 17}, "electron_density_of_states_mass_mₑ": 4.2, "effective_density_of_conduction_states_at_300_K_per_cm3": 2.2e+20, "distance_to_the_next_conduction_band_of_its_spin_eV": 0.03, "hole_mass_mₑ": 3.7, "hole_masses_by_direction_mₑ": {"at 3° from [101]": 1.8, "along b": 5.2, "at 11° from [10−1]": 18}, "hole_density_of_states_mass_mₑ": 6.7, "effective_density_of_valence_states_at_300_K_per_cm3": 4.3e+20, "distance_to_the_next_valence_band_of_its_spin_eV": 0.01}, "structure": {"cell": {"a": 8.398, "b": 3.782, "c": 9.478, "beta": 113.43}, "sites": [["K", "2e", 0.2302, 0.25, 0.2546], ["Co", "2e", 0.0832, 0.25, 0.6], ["Rh", "2e", 0.6739, 0.25, 0.1535], ["Se", "2e", 0.127, 0.25, 0.8614], ["Se", "2e", 0.53, 0.25, 0.8694], ["Se", "2e", 0.768, 0.25, 0.4488]], "relaxed_in": "r²SCAN", "starting_structure": "a calculated one from the Alexandria database"}, "ground_state": {"method": "r²SCAN", "program": "dft", "energy_above_hull_meV_per_atom": 2, "magnetic_order": "antiferromagnetic"}, "notes_on_the_results": {"notes": ["The gap of these bands, 0.67 eV, is well under HSE06's, 1.74, but HSE06 can overstate the gaps of such compounds, so either may be the nearer.", "The magnetic cell is twice as large as the crystal's primitive cell. That folds the bands, so the next band can be the same one, brought from another wavevector.", "The remaining notes are on the crystal's structure and ground state.", "In its magnetic order, a distortion strains the crystal by up to 1.0% and shifts atoms by up to 0.08 Å, which is averaged out in the structure that is given."], "on_the_method": {"known_error": "We have no test on magnets or on bands as narrow as its electrons' and holes', whose masses depend strongly on the functional, and whose real carriers often hop as small polarons."}}, "run_times": {"this_property": ["r²SCAN single point with band energies, 6 runs (24 atoms, 72 k-points, spin-polarised): from 96 s (bands at 1 k-point) to 8.1 min (bands at 320 k-points) on 16 vCPUs (Intel Xeon), summing to 26 min.", "BoltzTraP2, band interpolation and Boltzmann transport (24 atoms, 20 bands, 572 irreducible k-points): 9 s on 4 vCPUs (Intel Xeon).", "Together these used 6.9 vCPU-hours."]}}